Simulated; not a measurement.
{"formula": "Na3La2CeS6", "space_group": "C2/m", "property": "effective masses", "method": {"name": "r²SCAN+rVV10 without spin–orbit coupling or phonons, as the bare bands' conductivity masses, averaged over each edge's carriers at 300 K", "program": "The DFT code and BoltzTraP2 26.3.1", "known_error": "We have no test on magnets or on bands as narrow as its holes', whose masses depend strongly on the functional, and whose real carriers often hop as small polarons."}, "notes": ["A carrier's mass is the harmonic mean over directions.", "The distance to the next band is the least at one k-point, among the states within 0.1 eV of the edge.", "A density-of-states mass is that of one band with both spins which would hold as many carriers.", "The moments are held in their order, which a real crystal may have lost at 300 K. Another order, even of nearly the same energy, can halve or double a heavy mass.", "Values are capped at 50 mₑ. A heavier mass is only rough, and the interpolation's noise can make it far too light.", "Coordinates of k are in the reciprocal axes of the conventional cell.", "The remaining notes are on the crystal's structure and ground state.", "r²SCAN leaves the 4f electron of trivalent Ce at the Fermi level, which can make an insulator a metal. A partly filled 4f shell has several states in r²SCAN, and a calculation can end in one that is up to 0.1 eV per atom above the lowest.", "r²SCAN+rVV10 can choose the wrong magnetic order, or give one to a crystal that really has none."], "caution": "Some of these results are doubtful; see the notes after them.", "values": {"electron_mass_mₑ": 0.9, "electron_masses_by_direction_mₑ": {"normal to the ab plane": 0.77, "along a": 0.98, "along b": 0.99}, "electron_density_of_states_mass_mₑ": 1.2, "effective_density_of_conduction_states_at_300_K_per_cm3": 3.5e+19, "conduction_bottom_at": "zone-boundary point k = (0, 1, 0)", "distance_to_the_next_conduction_band_of_its_spin_eV": 0.09, "distance_to_the_conduction_bottom_of_the_other_spin_eV": 0.06, "hole_mass_mₑ": "over 50", "hole_masses_by_direction_mₑ": {"at 16° from c": "over 50", "along b": "over 50", "at 16° from the normal to the bc plane": "over 50"}, "hole_density_of_states_mass_mₑ": 20, "effective_density_of_valence_states_at_300_K_per_cm3": 2.2e+21, "valence_top_at": "Γ", "distance_to_the_next_valence_band_of_its_spin_eV": 2.02, "distance_to_the_valence_top_of_the_other_spin_eV": 2.01}, "structure": {"cell": {"a": 7.258, "b": 12.572, "c": 6.983, "beta": 110.27}, "sites": [["Na", "2a", 0, 0, 0], ["Na", "4g", 0, 0.3341, 0], ["La", "4h", 0, 0.1667, 0.5], ["Ce", "2d", 0, 0.5, 0.5], ["S", "4i", 0.249, 0, 0.7379], ["S", "8j", 0.2448, 0.3348, 0.7388]], "relaxed_in": "r²SCAN+rVV10", "starting_structure": "a calculated one from the Alexandria database"}, "ground_state": {"method": "r²SCAN+rVV10", "program": "dft", "energy_above_hull_meV_per_atom": 0, "magnetic_order": "ferromagnetic", "kind_of_order_is_decided_in_this_method": false}, "notes_on_the_results": {"notes": ["The valence band comes within 0.02 eV of its top at the zone-boundary point k = (0, 1, 0) too.", "Holes, whose edge lies at Γ: 310 mₑ at 16° from c, 630 along b and 770 at 16° from the normal to the bc plane, with a harmonic mean of 490. Their band comes within 0.02 eV of that edge at the zone-boundary point k = (0, 1, 0), where the gap counts as direct. Their density-of-states mass, that of one band with both spins which would hold as many carriers as all their valleys do, is 19.9 mₑ. At the edge's own wavevector, the next band of its spin lies 2.07 eV lower. Among the states within 0.1 eV of the edge, that vertical distance falls to about 2.02 eV. The other spin's edge lies about 2.01 eV lower.", "The gap of these bands, 0.82 eV, is well under HSE06's, 2.91, so their edges may be other states than the real ones, or have other shapes.", "The conduction band may be cerium's 4f, which r²SCAN misplaces.", "The remaining notes are on the crystal's structure and ground state.", "The magnetic order is undecided, since the lowest states are too close to rank with confidence.", "Beside the open 4f shell of trivalent Ce, the gap in r²SCAN+rVV10 usually opens at the 4f levels, and one of this size was typically a third of HSE06's in our tests."]}, "run_times": {"this_property": ["r²SCAN+rVV10 single point with band energies, 5 runs (12 atoms, 150 k-points, spin-polarised): from 18 s (bands at 260 k-points) to 69 s (bands at 320 k-points) on 16 vCPUs, summing to 3.4 min.", "BoltzTraP2, band interpolation and Boltzmann transport (12 atoms, 10 bands, 558 irreducible k-points): 12 s on 4 vCPUs (AMD EPYC).", "Together these used 55 vCPU-minutes."]}}